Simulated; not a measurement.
{"formula": "HfNb2In", "space_group": "P4/mmm", "property": "Bader charges", "method": {"name": "r²SCAN, with Bader's analysis of the density", "program": "our DFT code", "known_error": "In our tests on over 100 crystals, our DFT code's and VASP's mean charges of an element differed by 0.01 e in the median, and by about 0.3 e at most, in perchlorates, where our DFT code's match a calculation with all the electrons."}, "notes": ["A Bader charge is not an oxidation state: in a salt it's usually smaller, and in an alloy it also counts how the atoms share the space.", "Our own script averages the atoms' charges, and gives any maximum of the density on a bond between two like atoms of a non-metal or metalloid to those atoms.", "Electrons between the atoms, as in an electride, count as an atom's unless the density has a maximum there.", "The values leave out spin–orbit coupling."], "values": {"mean_charges_e": {"Hf": 0.98, "Nb": 0.0, "In": -0.98}, "mean_basin_volumes_Å3": {"Hf": 16.3, "Nb": 19.7, "In": 22.6}}, "structure": {"cell": {"a": 4.106, "c": 4.643}, "sites": [["Hf", "1a", 0, 0, 0], ["Nb", "2e", 0, 0.5, 0.5], ["In", "1c", 0.5, 0.5, 0]], "relaxed_in": "r²SCAN", "starting_structure": "a calculated one from the Alexandria database"}, "ground_state": {"method": "r²SCAN", "program": "our DFT code", "energy_above_hull_meV_per_atom": 47, "magnetic_order": "none"}, "run_times": {"this_property": ["Our DFT code, r²SCAN single point with Bader charges (4 atoms, 2,560 k-points): 26 s on 4 vCPUs (AMD EPYC)."]}}